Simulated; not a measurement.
{"formula": "Zn4SeS3", "space_group": "R3m", "property": "point defect", "of": {"defect": "Li on Zn's site", "site": ["Zn", "3a", 0, 0, 0.748]}, "method": {"name": "r²SCAN supercell at one k-point, searched from several starting structures in PBEsol, corrected for its size, and set against HSE06's band edges", "program": "VASP 6.6.1, with our DFT code for the band edges and the permittivity, and pydefect 0.10.1 for the correction", "known_error": "Twenty-four acceptors' levels were 0.26 eV from measured ones on average, and mostly too deep; formation energies were 0.5 eV off for Schottky and Frenkel pairs, nearly all in halides, and a like calculation of neutral oxygen vacancies was 0.8 eV off."}, "notes": ["The remaining notes are on the crystal's structure and ground state.", "The gap in r²SCAN is typically 20 to 30% too narrow, by our tests."], "caution": "Some of these results are doubtful; see the notes after them.", "values": {"host_band_gap_eV": 2.72, "stable_charges": [0, -1], "transition_levels": [{"charges": "0/-1", "above_valence_band_eV": 0.13, "below_conduction_band_eV": 2.59, "kind": "shallow acceptor"}], "formation_energy_with_fermi_level_at_valence_band_top_eV": {"+1": 1.74, "0": 0.99, "-1": 1.12}, "formation_energy_with_fermi_level_in_mid_gap_eV": -0.24, "growth_for_these_energies": {"favours_the_defect": "most", "chemical_potentials_from_elements_at_0_K_eV": {"Li": -2.14, "Zn": -1.7}, "in_equilibrium_with": ["the phases into which the crystal would decompose, in its place", "elemental Se", "solid ZnS from the Materials Project", "solid Li₂Se from the Materials Project"]}}, "structure": {"cell": {"a": 3.859, "c": 37.837}, "sites": [["Zn", "3a", 0, 0, 0], ["Zn", "3a", 0, 0, 0.2445], ["Zn", "3a", 0, 0, 0.4963], ["Zn", "3a", 0, 0, 0.748], ["Se", "3a", 0, 0, 0.3092], ["S", "3a", 0, 0, 0.0615], ["S", "3a", 0, 0, 0.558], ["S", "3a", 0, 0, 0.8097]], "relaxed_in": "r²SCAN", "starting_structure": "a calculated one from the Alexandria database"}, "ground_state": {"method": "r²SCAN", "program": "our DFT code", "energy_above_hull_meV_per_atom": 10, "magnetic_order": "none"}, "notes_on_the_results": {"notes": ["Charges from +1 to −1 were calculated, in a supercell of 56 atoms whose images lie 10.2 Å apart. There, at one mean-value k-point, away from Γ, VASP relaxed ten defect structures with PBEsol, and then, with r²SCAN, the best at each charge that the defect held. A relaxation stops, often at its first step in the second functional, once it is predicted to gain under 4 meV more in the first or 8 meV in the second, and that gain is counted. One that runs out of steps may have up to 50 meV left. The size correction (after Kumagai and Oba) uses a static permittivity of 8.8. Of three sites it is on the one that is lowest at a charge of −1, by 0.01 and 0.22 eV in PBEsol. Its other charges were started only there, and on another site its levels may differ. Of the four sites that Zn has, only three were calculated.", "Aligned by the mean electrostatic potential, HSE06's valence-band top lies 0.37 eV below r²SCAN's, and its conduction-band bottom 0.21 eV above r²SCAN's, whose gap is 2.14 eV with the supercell's settings. Unless it is said below, a deep level stays put while those edges move, so its depth changes by that edge's shift.", "The level (0/−1) is shallow: no deeper state of its hole was found by a search that began in PBEsol, and a hydrogen-like model with a calculated band mass of 0.75 free-electron masses binds it by roughly 0.13 eV. No positive state was found to be stable in the gap (though the crossing (+1/−1) lies only 0.31 eV inside the valence band).", "At a charge of −1, it has 4 S at 2.39 Å, where Zn had 4 S at 2.35 Å.", "At a charge of +1 it or the atoms near it can rearrange, but the best such structure that was found misses being stable by 0.75 eV where it comes nearest: it has 4 S at 2.28 to 2.41 Å, where Zn had 4 S at 2.35 Å, and lies 0.5 Å off the site, and 2 S atoms have moved 0.8 to 0.9 Å off their sites.", "These energies put the crystal 10 meV per atom above its competing phases of other formulas, which is within the functional's error, so it is taken as level with them, which narrows the chemical potentials' range or fixes them.", "With the Fermi level less than 1.60 eV below the conduction-band bottom its energy is below zero, so it would form until it had pushed the Fermi level back.", "Only the nearest neighbours are listed, so longer bonds may be left out. HSE06 often makes so wide a gap too narrow, by a few tenths of an eV or, in the widest, by over 2 eV, so levels may lie further from one edge or both than is given, and one just inside the true gap may be missed. The edges' error also passes into the formation energies of charged states, and of those with a shallow or localised carrier."]}, "run_times": {"this_property": ["Our DFT code, r²SCAN single point (8 atoms, 100 k-points): 6 s on 4 vCPUs (AMD EPYC).", "Our DFT code, HSE06 single point (8 atoms, 100 k-points): 10 min on 16 vCPUs (AMD EPYC).", "Our DFT code, r²SCAN single point with band energies (8 atoms, 128 k-points, bands at 4 k-points): 7 s on 4 vCPUs (Intel Xeon 6975P-C).", "Our DFT code, r²SCAN DFPT Γ-point phonons, permittivity and Born charges with their ground state (8 atoms, 98 k-points, 392-point k-mesh for the density and further k-points of its own for the field's response): 34 s on 16 vCPUs (AMD EPYC).", "pydefect, finite-size charge corrections, 10 runs: 2 to 3 s each on 4 vCPUs (AMD EPYC), summing to 28 s.", "Its runs, timed or not, include those on the perfect crystal, and any on an element, but not those behind its hull of competing phases."]}}